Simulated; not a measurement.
{"formula": "Re4Si7", "space_group": "Cm", "property": "Seebeck coefficient against doping and temperature", "of": {"carriers": "holes"}, "method": {"name": "Boltzmann equation at a constant relaxation time, on r²SCAN's bands with spin–orbit coupling", "program": "The DFT code and BoltzTraP2 26.3.1", "known_error": "In our tests on six undoped semimetals at 300 K, it had the wrong sign in four, and missed the measured coefficients by 9 to 177 μV/K. In later tests with the DFT code on ScAs and WSi₂, whose bands overlap by over 1 eV, it had the right signs, and missed their small coefficients by up to 7 μV/K. In our tests on 18 doped crystals with gaps under 1 eV in r²SCAN, it missed 76 measured coefficients by 24 μV/K in the median, and nine in ten by under 100. Our checks add no k-points between the lines that a note describes, so a value can occasionally be off by several times what they show, above all where many bands cross near an edge, as in a supercell."}, "notes": ["In an intermetallic compound of a transition metal, HSE06 can make the gap far too wide.", "Each mass is that of one parabolic band with as many holes and the same conductivity or Seebeck coefficient. Those are of the holes alone, and count the undoped crystal's own among them.", "While one sign of carrier conducts, the coefficient depends on how the relaxation time changes with energy, and not on its length. The second set of values has scattering in proportion to the density of states, which in doped crystals missed measurements by more, nearly always falling short, and sometimes had the wrong sign. Among undoped semimetals it had the measured sign in CoSi, NbP, NbAs, TaAs and ScAs, but on r²SCAN's bands not in Fe₂VAl.", "Doping only moves the Fermi level in the static crystal's bands, which is crude at 10²¹ per cm³. Phonon drag and polarons are left out, and whether the crystal can be so doped or so heated isn't calculated."], "caution": "Some of these results are doubtful; see the notes after them.", "structure": {"cell": {"a": 23.149, "b": 3.141, "c": 8.287, "beta": 92.82}, "sites": [["Re", "2a", 0, 0, 0], ["Re", "2a", 0.1161, 0, 0.8585], ["Re", "2a", 0.2455, 0, 0.7395], ["Re", "2a", 0.3711, 0, 0.6078], ["Re", "2a", 0.4972, 0, 0.4774], ["Re", "2a", 0.6223, 0, 0.3676], ["Re", "2a", 0.7462, 0, 0.2566], ["Re", "2a", 0.8706, 0, 0.1137], ["Si", "2a", 0.0381, 0, 0.2838], ["Si", "2a", 0.0774, 0, 0.5743], ["Si", "2a", 0.1728, 0, 0.1298], ["Si", "2a", 0.2035, 0, 0.4497], ["Si", "2a", 0.3287, 0, 0.3127], ["Si", "2a", 0.3414, 0, 0.8926], ["Si", "2a", 0.4528, 0, 0.1852], ["Si", "2a", 0.5301, 0, 0.7793], ["Si", "2a", 0.5823, 0, 0.0718], ["Si", "2a", 0.6634, 0, 0.6761], ["Si", "2a", 0.7597, 0, 0.9702], ["Si", "2a", 0.7896, 0, 0.5454], ["Si", "2a", 0.9157, 0, 0.4161], ["Si", "2a", 0.9227, 0, 0.797]], "relaxed_in": "r²SCAN", "starting_structure": "a calculated one from the Materials Project"}, "values": {"net_doping_per_cm3": [1e+18, 1e+19, 1e+20, 1e+21], "seebeck_coefficient_microvolt_per_K": {"300 K": [28, 49, 85, 25], "600 K": [4, 14, 80, 41], "900 K": [-12, -7, 39, 54]}, "seebeck_coefficient_with_scattering_by_density_of_states_microvolt_per_K": {"300 K": [17, 23, 26, 5], "600 K": [17, 20, 39, 14], "900 K": [25, 27, 40, 22]}, "seebeck_coefficient_by_axis_microvolt_per_K": {"best conducting": {"300 K": [85, 92, 75, 19], "600 K": [76, 82, 95, 40], "900 K": [87, 91, 117, 60]}, "second": {"300 K": [95, 110, 106, 37], "600 K": [93, 101, 133, 42], "900 K": [63, 66, 81, 45]}, "third": {"300 K": [-193, -204, null, null], "600 K": [-227, -232, -253, null], "900 K": [-244, -246, -266, null]}}, "conductivity_over_relaxation_time_1e18_per_ohm_m_s": {"300 K": [3.6, 3.7, 8.1, 36], "600 K": [7.2, 7.3, 9.2, 36], "900 K": [12, 12, 13, 35]}, "conductivity_over_relaxation_time_by_axis_1e18_per_ohm_m_s": {"best conducting": {"300 K": [5.0, 5.6, 13, 71], "600 K": [8.4, 8.7, 13, 70], "900 K": [14, 14, 17, 68]}, "second": {"300 K": [3.3, 3.7, 11, 35], "600 K": [7.7, 8.0, 13, 37], "900 K": [12, 12, 14, 37]}, "third": {"300 K": [2.3, 1.9, 0.52, null], "600 K": [5.6, 5.2, 2.5, null], "900 K": [9.7, 9.4, 6.3, null]}}, "undoped_seebeck_coefficient_microvolt_per_K": {"300 K": 26, "600 K": 3, "900 K": -12}, "undoped_seebeck_coefficient_with_scattering_by_density_of_states_microvolt_per_K": {"300 K": 16, "600 K": 17, "900 K": 25}, "undoped_seebeck_coefficient_by_axis_microvolt_per_K": {"best conducting": {"300 K": 83, "600 K": 75, "900 K": 87}, "second": {"300 K": 93, "600 K": 92, "900 K": 63}, "third": {"300 K": -191, "600 K": -226, "900 K": -243}}, "undoped_conductivity_over_relaxation_time_1e18_per_ohm_m_s": {"300 K": 3.5, "600 K": 7.2, "900 K": 12}, "undoped_conductivity_over_relaxation_time_by_axis_1e18_per_ohm_m_s": {"best conducting": {"300 K": 5.0, "600 K": 8.4, "900 K": 14}, "second": {"300 K": 3.3, "600 K": 7.7, "900 K": 12}, "third": {"300 K": 2.3, "600 K": 5.6, "900 K": 9.8}}, "undoped_carriers_of_each_sign_per_cm3": {"300 K": 2e+19, "600 K": 5.5e+19, "900 K": 1.1e+20}, "fermi_level_below_the_valence_band_top_eV": {"300 K": [0.05, 0.06, 0.12, 0.42], "600 K": [0.05, 0.05, 0.11, 0.41], "900 K": [0.06, 0.06, 0.1, 0.4]}, "conductivity_mass_in_electron_masses": {"300 K": [0.26, 0.27, 0.36, 0.79], "600 K": [0.39, 0.39, 0.43, 0.78], "900 K": [0.49, 0.49, 0.52, 0.8]}, "seebeck_mass_in_electron_masses": {"300 K": [0.54, 0.56, 0.71, 0.84], "600 K": [0.68, 0.68, 0.71, 0.68], "900 K": [0.69, 0.69, 0.69, 0.62]}, "highest_power_factor_over_relaxation_time_1e10_W_per_m_K2_s": {"300 K": 6.0, "600 K": 10, "900 K": 12}, "doping_at_that_power_factor_per_cm3": {"300 K": 1e+20, "600 K": 2e+20, "900 K": 5e+20}, "seebeck_coefficient_at_that_power_factor_microvolt_per_K": {"300 K": 78, "600 K": 85, "900 K": 74}, "overlap_of_these_bands_eV": 0.07}, "ground_state": {"method": "r²SCAN", "program": "dft", "energy_above_hull_meV_per_atom": 0, "magnetic_order": "none"}, "notes_on_the_results": {"notes": ["The undoped crystal's own electrons and holes change the coefficient by 10 μV/K or more up to 10¹⁹ per cm³ at 300 K, up to 10²⁰ at 600 K and up to 10²⁰ at 900 K, and the second set's often at heavier doping and lower temperature too. Those values, of which some even have their sign reversed, hang on the overlap, and on giving electrons and holes the same relaxation time. HSE06 gives these bands a gap of 0.25 eV.", "The bands have an overlap of 0.07 eV, against a gap or overlap of under 0.05 eV without spin–orbit coupling. A narrow gap or an overlap can change much with the method, and these results with it.", "Within 0.3 eV of their top, the valence bands have maxima at the zone-boundary point k = (1, 0, 0) (one valley). Here k is in the reciprocal axes of the conventional cell. Valleys with a barrier of under 15 meV between them count as one. Where two bands cross, the interpolation can make the crossing look like a valley.", "The sums count the calculated bands' states within 1.2 eV of the band edges, with BoltzTraP2's limit on the Fermi function's argument (fd._FD_XMAX) set to 60. For the second set, our script finds the mean squared velocity at each energy in bins of 0.005 meV, on up to eight randomly shifted k-meshes.", "BoltzTraP2 interpolated the bands from 2,081 k-points that symmetry leaves distinct, and misses further points near the edges by about 1 meV. The crystal's lattice planes lie up to 11.6 Å apart, so each k-point near a band edge was put on a line of 16 across the zone, at right angles to those planes. As a check, the sums were repeated with lines of half as many, and with a Fourier series that is smoother from one line to the next, and on a coarser mesh of the interpolated bands, each time with other random shifts. That changes the given tables of Seebeck coefficients and conductivities by 5% or less, with a coefficient's size taken as at least 86 μV/K and at most 500. Any that it changes by over 5%, or doesn't give, is null, as is an axis's coefficient wherever its conductivity is. So is any mass or power factor that rests on one, or itself changes by over 10%, or whose best doping isn't settled.", "If the real crystal has a gap, even HSE06 may leave it too narrow or closed, since the structure was relaxed without one, which can move the bonds that set it.", "The undoped values hang on the overlap, and the coefficient above all on the assumption that electrons and holes have the same relaxation time. At 900 K the two sets disagree even in its sign, so the bands alone don't settle it.", "The values without an axis are for grains of all orientations side by side. In so low a symmetry the axes are the conductivity's principal ones, which are found anew at each doping and temperature. It can conduct under 5% as well along the third as it does at best, so the coefficient there is of little use, and a few carriers of the other sign can set it.", "The highest power factor is sought among the dopings of 10¹⁷ to 10²¹ per cm³ that give the coefficient the carriers' own sign, and leave the Fermi level within 0.5 eV of the overlap. At 300, 600 and 900 K its coefficient is under 100 μV/K in size, so the carriers' own conduction of heat would leave a poor thermoelectric.", "The remaining notes are on the crystal's structure and ground state.", "Learned potentials relaxed some other structures of this formula and put them higher, and DFT didn't calculate them, so one may still be lower.", "The ground state's bands, in r²SCAN, touch or overlap only slightly, and that functional can close a real gap."]}, "run_times": {"this_property": ["r²SCAN+SOC single point with band energies, 5 runs (22 atoms, 225 k-points): from 2.3 min (bands at 66 k-points) to 6.2 min (bands at 166 k-points) on 16 vCPUs (Intel Xeon), summing to 19 min.", "r²SCAN+SOC single point with band energies, 8 runs (22 atoms, 225 k-points, bands at 197 k-points): 3.8 to 10 min each on 16 vCPUs (Intel Xeon), summing to 49 min.", "BoltzTraP2, band interpolation and Boltzmann transport, 2 runs (22 atoms, 18 bands, 2,081 irreducible k-points): 2.1 to 2.5 min each on 16 vCPUs (AMD EPYC).", "BoltzTraP2, band interpolation and Boltzmann transport, 2 runs (22 atoms, 18 bands): 70 s (2,081 irreducible k-points) and 2.5 min (1,303 irreducible k-points) on 4 vCPUs (AMD EPYC).", "BoltzTraP2, band interpolation and search for valleys (22 atoms, 18 bands, 511 irreducible k-points): 17 s on 4 vCPUs (Intel Xeon).", "Together these used 20 vCPU-hours."]}}